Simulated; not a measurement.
{"formula": "Sr2ZrIr4Ge3", "space_group": "P-4m2", "property": "Mössbauer parameters", "of": {"nucleus": "193Ir"}, "method": {"name": "r²SCAN", "program": "dft", "known_error": "These runs use's own PAW data, which differ from the ground state's."}, "notes": ["Spin–orbit coupling is left out, which can move the gradients at and beside Ir. In our tests it moved some heavy elements' by next to nothing, and Bi's in Bi₂Se₃ by over half."], "structure": {"cell": {"a": 4.229, "c": 10.953}, "sites": [["Sr", "2g", 0, 0.5, 0.2647], ["Zr", "1a", 0, 0, 0], ["Ir", "1c", 0.5, 0.5, 0.5], ["Ir", "1d", 0, 0, 0.5], ["Ir", "2g", 0, 0.5, 0.857], ["Ge", "1b", 0.5, 0.5, 0], ["Ge", "2g", 0, 0.5, 0.6206]], "relaxed_in": "r²SCAN", "starting_structure": "a calculated one from the Alexandria database"}, "values": {"sites": {"Ir1": {"isomer_shift_mm_per_s": -0.41, "quadrupole_splitting_mm_per_s": 2.49, "Vzz_1e21_V_per_m2": 16.2, "asymmetry": 0, "Vzz_axis": "along c"}, "Ir2": {"isomer_shift_mm_per_s": -0.45, "quadrupole_splitting_mm_per_s": 1.67, "Vzz_1e21_V_per_m2": 10.8, "asymmetry": 0, "Vzz_axis": "along c"}, "Ir3": {"isomer_shift_mm_per_s": 1.27, "quadrupole_splitting_mm_per_s": 5.0, "Vzz_1e21_V_per_m2": 30.7, "asymmetry": 0.6, "Vzz_axis": "at right angles to c"}}, "mean_isomer_shift_mm_per_s": 0.42}, "ground_state": {"method": "r²SCAN", "program": "dft", "energy_above_hull_meV_per_atom": 37, "magnetic_order": "none"}, "notes_on_the_results": {"notes": ["The parameters are for atoms at rest. Velocities are for the γ ray of 73 keV. The splitting has the sign of eQVzz, for the ground level's tabulated quadrupole moment Q of +751 mb (Stone, IAEA, INDC(NDS)-0833, 2021). A site's number counts its element's sites in the structure's order.", "By Löwdin's projections in the DFT code, Ir1's d orbitals hold 8.10 electrons, and dxy + dx²−y² − (dxz + dyz)/2 − dz² is −0.24, with z along the axis of Vzz; Ir2's d orbitals hold 8.09 electrons, and dxy + dx²−y² − (dxz + dyz)/2 − dz² is −0.23, with z along the axis of Vzz; Ir3's d orbitals hold 8.13 electrons, and dxy + dx²−y² − (dxz + dyz)/2 − dz² is −0.04, with z along the axis of Vzz. These counts move charge from anions to cations, so they compare only between sites with like neighbours, and to about 0.03 electron. A positive imbalance makes Vzz more positive, but uneven p orbitals, which aren't counted, often outweigh it.", "The isomer shift is against Ir metal, from the density at the nucleus by a straight line that is fitted to the measured shifts of 7 sites. So few sites make the known error itself unsure, and five of them are complex ions, which we calculated in salts of our own choice."]}, "run_times": {"this_property": ["r²SCAN single point with electric field gradients (10 atoms, 1,960 k-points): 4.2 min on 4 vCPUs (Intel Xeon).", "r²SCAN single point with electric field gradients on a coarser k-mesh as a check (10 atoms, 968 k-points): 1.7 min on 4 vCPUs (Intel Xeon).", "r²SCAN single point (10 atoms, 432 k-points): 79 s on 4 vCPUs (Intel Xeon).", "Together these used 29 vCPU-minutes."]}}